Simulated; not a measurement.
{"formula": "K6BaI8", "space_group": "Fm-3m", "property": "Bader charges", "method": {"name": "r²SCAN+rVV10, with Bader's analysis of the density", "program": "our DFT code", "known_error": "In our tests on over 100 crystals, our DFT code's and VASP's mean charges of an element differed by 0.01 e in the median, and by about 0.3 e at most, in perchlorates, where our DFT code's match a calculation with all the electrons."}, "notes": ["A Bader charge is not an oxidation state: in a salt it's usually smaller, and in an alloy it also counts how the atoms share the space.", "Our own script averages the atoms' charges, and gives any maximum of the density on a bond between two like atoms of a non-metal or metalloid to those atoms.", "The values leave out spin–orbit coupling.", "The remaining notes are on the crystal's structure and ground state.", "The gap of a halide in r²SCAN+rVV10 is typically 25 to 35% too narrow, by our tests.", "With spin–orbit coupling a gap in r²SCAN+rVV10 is usually too narrow, so it needn't be nearer the real one than the gap without."], "values": {"mean_charges_e": {"K": 0.83, "Ba": 1.49, "I": -0.81}, "mean_basin_volumes_Å3": {"K": 23.0, "Ba": 29.2, "I": 62.3}}, "structure": {"cell": {"a": 14.025}, "sites": [["K", "24d", 0, 0.25, 0.25], ["Ba", "4a", 0, 0, 0], ["I", "8c", 0.25, 0.25, 0.25], ["I", "24e", 0.2449, 0, 0]], "relaxed_in": "r²SCAN+rVV10", "starting_structure": "a calculated one from the Alexandria database"}, "ground_state": {"method": "r²SCAN+rVV10", "program": "our DFT code", "energy_above_hull_meV_per_atom": 25, "magnetic_order": "none"}, "notes_on_the_results": {"notes": ["The basins leave out 3% of the cell, where the density is under 0.001 electrons per bohr³."]}, "run_times": {"this_property": ["Our DFT code, r²SCAN+rVV10 single point with Bader charges (15 atoms, 4×4×4 k-mesh): 22 s on 4 vCPUs (AMD EPYC)."]}}